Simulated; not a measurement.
{"step": "Ru(tmm)(CO)2* → Ru(tmm)(CO)* + CO*", "abbreviations": {"tmm": "trimethylenemethane, C4H6"}, "face": "CsCl-type RuSi(110)", "about": "Part of a network of reactions for the thermal atomic layer deposition of RuSi on itself. The slab was cut from the crystal at rev-vdW-DF2's lattice (a = 2.931 Å), and is 6.3 Å thick, with its lowest 50% of atoms held and Ru and Si outermost. In rev-vdW-DF2 it had the lowest surface energy of 8 endings of 5 low-index faces that aren't polar, each in its smallest cell, at chemical potentials midway between those of the film's equilibria with its two neighbouring solids. In rev-vdW-DF2's tests of this slab with Cl, CO and an adatom, a finer k-mesh than the energies' moved an energy of adsorption by up to 0.03 eV (1.5%), a wider cell (where the site was the same) by 0.02 eV (1.1%), and more held layers by 0.04 eV (2.2%), where the percentages are of those energies' mean size. The film is taken to be this form of the crystal, though it may grow in another, or be amorphous.", "method": "Plane-wave PAW DFT in our DFT code. rev-vdW-DF2 made the structures and vibrations, from starts that learned potentials proposed, and r²SCAN+rVV10, optB88-vdW and RPBE are single points on those structures. optB88-vdW is close kin to rev-vdW-DF2, so their agreement shows little, and RPBE has no dispersion, so it binds large fragments too weakly. A star marks what is adsorbed. Each fragment is alone in its cell on a clean face, where a film that grows is crowded and rough. Energies are electronic, with no zero-point energy unless they say so. The slab is Ru32Si32, with its lowest 32 atoms held, in a cell of 0.97 nm² by 25 Å, with a dipole correction. Its k-mesh is 2×2 shifted for structures and 3×3 for energies, which are extrapolated from a Gaussian smearing of 0.2 eV. Each energy had a search for lower electronic states. rev-vdW-DF2's also tested for a magnet, and the other methods have spin only where it found one. Wavenumbers are with the slab held still, so by the reduced mass the stretch of a bond to one of its atoms is too low, by up to about half where that atom is much the lighter. Reactants and products are each at their lowest found, and apart, from runs that aren't among those timed here. Atoms count as bonded within 1.22 times the sum of their covalent radii plus 0.1 Å, and hollows of different stacking aren't told apart.", "search": "The learned potential PET-MAD began 18 scans and 40 guesses with the bonds half made, and refined the lowest, which it also tried at 24 other places. Another learned potential climbed from 32 copies of the lowest tops. DFT tried 4 of the lowest paths, and a lower one may exist. Moves between sites and conformers are taken to be faster than the step. One calculator jumped between all these structures, which is the likely cause of any warning on its trajectory's energy.", "known_errors": ["Against 15 barriers of small molecules on Ru, Rh, Ir and NiAl, derived from measurements (three are those of functionals that match molecular beams, one of them RPBE), the mean absolute error was 0.41 eV (46% of the mean size) in rev-vdW-DF2, 0.50 (55%) in r²SCAN+rVV10, 0.35 (39%) in optB88-vdW and 0.16 (18%) in RPBE. On average rev-vdW-DF2 put the 7 from the gas 0.56 eV (77%) too low, the 5 splittings on the surface 0.29 eV (31%) too low and the 3 recombinations 0.28 eV (22%) too high. In rev-vdW-DF2, 29 differences between them of over 0.2 eV (0.87 on average) were 58% off, and 86% had the right sign. So rev-vdW-DF2 missed our pass mark (0.2 eV and 25%, with differences under 50% off and 85% right in sign). RPBE met it. Trends between faces are barely tested. No measured case had a halogen, a precursor or a large ligand, or was on Mo or a silicide.", "In all 26 whole reactions that were checked against tabulated enthalpies (of metal halides, carbonyls and RuO₄), all four methods put the way from the gaseous precursor to the film too far uphill, by a mean 1.6 to 1.9 eV a molecule (47% to 57% of the mean size). Their spread doesn't show this error, and how it's shared among the steps is unknown.", "A random 162 steps were searched again on PET-MAD alone, about three times as hard and from another seed. In rev-vdW-DF2 its top was over 0.1 eV lower (about 14% of a typical barrier) in 24, and that much higher in 11. Only 10 of the lower ones were converged saddles that lead to the products, and those were at most 0.5 eV lower.", "As a test of the program alone, VASP made r²SCAN+rVV10 single points on the same structures for 1099 steps of smaller fragments without spin. Its barriers differed from our DFT code's by a mean 0.004 eV (0.6% of their mean size), and by at most 0.03."], "outcome": "The top is a saddle that was converged on DFT's forces, with a negative curvature along its mode. DFT relaxations from its two sides gave the structures before and after it. Those could stop at 0.05 eV/Å, so either may be a shelf and no true minimum.", "top_above_the_reactants_eV": {"rev-vdW-DF2": 0.34, "r²SCAN+rVV10": 0.4, "optB88-vdW": 0.33, "RPBE": 0.35, "range": "0.07 eV, 20% of their mean size (0.07 eV without RPBE)"}, "reaction_energy_eV": {"rev-vdW-DF2": -0.31, "r²SCAN+rVV10": -0.41, "optB88-vdW": -0.27, "RPBE": -0.39, "range": "0.14 eV, 41% of their mean size (0.14 eV without RPBE)", "signs": "agree"}, "rates": {"about": "By transition-state theory, at kT/h over the highest in free energy of the top and the two sides, with no tunnelling, diffusion or count of equivalent paths. Where two fragments meet, a constant is per site, and is to be multiplied by both coverages. The adsorbate's atoms vibrate harmonically on a rigid slab, with imaginary modes and those under 50 cm⁻¹ raised to that, which understates the entropy of what is loosely bound.", "°C": [200, 300, 400], "forward": {"rev-vdW-DF2_zero_point_change_to_the_top_eV": -0.01, "rev-vdW-DF2_prefactor_over_the_top_at_300_°C_per_s": "5.1e+12", "log10_rate_constant_per_s": {"rev-vdW-DF2": [9.2, 9.8, 10.3], "r²SCAN+rVV10": [8.5, 9.3, 9.8], "optB88-vdW": [9.3, 10.0, 10.4], "RPBE": [9.1, 9.8, 10.2], "range": [0.8, 0.7, 0.6], "range_without_RPBE": [0.8, 0.7, 0.6]}}, "backward": {"rev-vdW-DF2_zero_point_change_to_the_top_eV": 0.0, "rev-vdW-DF2_prefactor_over_the_top_at_300_°C_per_s": "2.3e+12", "log10_rate_constant_per_s": {"rev-vdW-DF2": [5.3, 6.6, 7.5], "r²SCAN+rVV10": [3.7, 5.2, 6.3], "optB88-vdW": [6.0, 7.1, 7.9], "RPBE": [4.5, 5.9, 6.8], "range": [2.3, 1.9, 1.6], "range_without_RPBE": [2.3, 1.9, 1.6]}}}, "in_rev-vdW-DF2": {"apart": {"Ru(tmm)(CO)2*": "Ru to 2 Ru and 1 Si; C to 1 Ru (×3)", "Ru(tmm)(CO)*": "Ru to 2 Ru and 2 Si; C to 1 Ru (×2)", "CO*": "C to 1 Ru"}, "along_the_path": {"before": {"eV_against_the_top_on_the_structures_mesh": -0.35, "parting_Ru1–C12_Å": 1.98, "bonded": "Ru to 2 Ru and 1 Si; C to 1 Ru (×3)"}, "top": {"eV_against_the_top_on_the_structures_mesh": 0.0, "parting_Ru1–C12_Å": 2.46, "bonded": "Ru to 2 Ru and 2 Si; C to 1 Ru (×3)"}, "after": {"eV_against_the_top_on_the_structures_mesh": -0.24, "parting_Ru1–C12_Å": 3.7, "bonded": "Ru to 2 Ru and 2 Si; C to 1 Ru (×3)"}}, "at_the_top": {"bonds_to_the_slab_Å": {"Ru1–Si(s)": [2.29, 2.82], "Ru1–Ru(s)": [2.73, 3.13], "C6–Ru(s)": [2.26], "C12–Ru(s)": [1.95], "C14–Ru(s)": [2.05]}, "own_bonds_Å": {"Ru1–C2": 2.17, "Ru1–C5": 2.2, "C2–C5": 1.43, "C5–C6": 1.48, "Ru1–C9": 2.2, "C5–C9": 1.43, "Ru1–C12": 2.46, "C12–O13": 1.17, "Ru1–C14": 2.01, "C14–O15": 1.18}, "bader_charge_e": -0.82, "bader_charges_e": {"Ru1": 0.13, "C2": -0.14, "C5": -0.05, "C6": -0.15, "C9": -0.16, "C12": 0.8, "O13": -1.1, "C14": 0.74, "O15": -1.1}, "work_function_eV": {"clean": 5.14, "with_it": 4.96}, "d_band_centre_of_the_bonded_atoms_when_clean_eV": -1.33, "largest_move_of_a_slab_atom_Å": 0.27, "wavenumbers_cm-1": "121i 60 76 88 99 116 117 165 182 225 238 353 358 371 377 381 391 424 436 446 459 639 681 703 746 840 881 923 944 990 1055 1079 1313 1335 1411 1441 1448 1785 1871 2978 3014 3017 3039 3100 3101", "structure_Å": "Ru1 0.00 0.00 1.85; C2 -0.07 -1.64 3.27; H3 -0.49 -2.61 2.99; H4 -0.56 -1.15 4.12; C5 1.30 -1.36 2.99; C6 2.14 -2.32 2.24; H7 1.88 -3.35 2.52; H8 3.20 -2.15 2.43; C9 1.70 -0.01 3.25; H10 2.68 0.33 2.93; H11 1.29 0.51 4.13; C12 -0.02 2.45 2.06; O13 -0.06 2.81 3.17; C14 -1.99 0.24 1.98; O15 -2.71 0.29 2.92; Si(s) 0.96 0.26 -0.20; Si(s) -0.85 -2.01 0.06; Ru(s) -0.04 2.60 0.11; Ru(s) -1.91 0.33 -0.06; Ru(s) 1.71 -2.11 0.03"}}, "run_times": ["a search for a fragment's poses with the learned potential PET-MAD (79 atoms): 662 s on 16 vCPUs (AMD EPYC).", "a search for a step's saddles with the learned potential PET-MAD (79 atoms): 482 s on 16 vCPUs (AMD EPYC).", "rev-vdW-DF2 search for a saddle and its ends in our DFT code, with the learned potential PET-MAD choosing the steps, 2 runs (79 atoms): 339 to 558 s each on 16 vCPUs (AMD EPYC).", "rev-vdW-DF2 relaxation of a slab in our DFT code (64 atoms): 22 s on 16 vCPUs (AMD EPYC).", "rev-vdW-DF2 single point on a slab in our DFT code, with a search for lower electronic states, 3 runs (64 to 79 atoms): 13 to 169 s each on 16 vCPUs (AMD EPYC).", "r²SCAN+rVV10 single point on a slab in our DFT code, with a search for lower electronic states, 2 runs (64 to 79 atoms): 79 to 147 s each on 16 vCPUs (AMD EPYC).", "optB88-vdW single point on a slab in our DFT code, with a search for lower electronic states, 2 runs (64 to 79 atoms): 22 to 43 s each on 16 vCPUs (AMD EPYC).", "RPBE single point on a slab in our DFT code, with a search for lower electronic states, 2 runs (64 to 79 atoms): 19 to 25 s each on 16 vCPUs (AMD EPYC).", "searches for saddles and their ends with a learned potential, and not DFT (79 atoms): 27 s on one shared H100.", "rev-vdW-DF2 force constants of an adsorbate by finite differences in our DFT code, 3 runs (79 atoms): 287 to 404 s each on 16 vCPUs (AMD EPYC)."]}